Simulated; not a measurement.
{"formula": "HfMnRuRh", "space_group": "F-43m", "property": "magnetocrystalline anisotropy and orbital moments", "method": {"name": "r²SCAN with spin–orbit coupling, in the projected form, by second variation, summed by tetrahedra", "program": "dft", "known_error": "On 20 ferromagnetic metals in our tests, given their measured structures and orders, it had the measured easy direction for 16 and the anisotropy constant within a factor of two for 10, but another order can reverse its sign. r²SCAN has no unique form for spins that can tilt. On 60 random magnets with small cells, in the DFT code but with smearing, older PAW data and coarser k-meshes, the spin–orbit part in its multicollinear form, which we trust less, differed from the projected form's by a median of 21%, and had the other sign for 6. In the projected form, second variation came within 10% of self-consistent runs for 56 of the 58 of those that had both."}, "notes": ["The anisotropy is for 0 K, and includes the dipolar energy. We haven't tested the orbital moments against measurements.", "The remaining notes are on the crystal's structure and ground state.", "r²SCAN can give a metal moments that are too large, or that the real one lacks, and can choose the wrong order."], "caution": "The crystal's structure or ground state is in some doubt; see the notes after the results.", "structure": {"cell": {"a": 6.284}, "sites": [["Hf", "4a", 0, 0, 0], ["Mn", "4b", 0.5, 0.5, 0.5], ["Ru", "4c", 0.25, 0.25, 0.25], ["Rh", "4d", 0.75, 0.75, 0.75]], "relaxed_in": "r²SCAN", "starting_structure": "a calculated one from the Alexandria database"}, "values": {"anisotropy_constant_MJ_per_m3": -0.45, "anisotropy_energy_meV_per_magnetic_atom": -0.18, "easy_plane_at_right_angles_to": "[1 −1 1]", "direction_is_clear_of_the_k_point_error": true, "orbital_moments_μB": {"spins along [1 −1 1]": {"Hf": -0.002, "Mn": 0.018, "Ru": -0.001, "Rh": 0.024}, "spins along [110]": {"Hf": -0.005, "Mn": 0.02, "Ru": 0.004, "Rh": 0.022}}}, "ground_state": {"method": "r²SCAN", "program": "dft", "energy_above_hull_meV_per_atom": 49, "magnetic_order": "antiferromagnetic"}, "notes_on_the_results": {"notes": ["In the calculated order, spins are opposed in 1/4 of the Mn–Mn pairs at 4.44 Å and in half at 6.28 Å. The real crystal's pattern can be another.", "Spin–orbit coupling is added to the collinear state by second variation. In r²SCAN the spin moments within atomic spheres are Hf ±0.07 and ±0.01; Mn ±3.97; Ru ±0.50 and ±0.22; Rh ±0.45 and ±0.23 μB. The magnetic atoms are taken to be those of Mn.", "The spins lie in the plane at right angles to [1 −1 1]. Along [1 −1 1] they cost 0.175 meV per magnetic atom more, so K = −0.45 MJ/m³, to within about 0.01 from the k-points and how they are summed. The order has less symmetry than the crystal, and this is for the domain whose spins are reversed by the shortest step along [1 −1 2] and kept by that along [121].", "In meV per magnetic atom, the energy along [110] less that along [1 −1 1] is made of −0.053 from spin–orbit coupling in second variation with smearing, −0.010 from removing the smearing and −0.112 from the dipolar fields between the atoms (without a sample's shape). Half the change in each element's spin–orbit energy is Hf +0.003, Mn +0.013, Ru −0.009, Rh −0.056. That splits what two elements cause together equally between them, and would add up to the first part if second order were exact.", "Orbital moments are means over a site's atoms, projected on orthogonalised (Löwdin) atomic orbitals, in second variation, and positive where parallel to the atom's spin.", "The dipolar part is summed over the spin density of the run without spin–orbit coupling. It leaves out each atom's field on itself, taking an atom to be all the points that lie nearest to it. With touching spheres as the atoms, it would be −0.113 meV per magnetic atom, in place of −0.112.", "In its projected form, r²SCAN sees the spin density only along the direction that is being tested, so a tilt of the spins away from that direction has no exchange field.", "The finest k-mesh has 1,352 points. The directions' energies are summed on it by tetrahedra, which have no smearing but converge more slowly with the k-mesh. The density, the spin and orbital moments and the elements' shares have a Gaussian smearing of 0.1 eV. The PAW data and the cutoff, of 528 eV, are the defaults of the DFT code.", "The remaining notes are on the crystal's structure and ground state.", "In its magnetic order, a distortion shifts atoms by up to 0.02 Å, which is averaged out in the structure that is given."]}, "run_times": {"this_property": ["r²SCAN single point (16 atoms, 169 k-points, spin-polarised): 56 s on 4 vCPUs (Intel Xeon).", "NumPy and SciPy, dipolar sum over the spin density: 8 s on 4 vCPUs (Intel Xeon).", "r²SCAN single point with force-theorem magnetic anisotropy, continued from the converged state, 2 runs (16 atoms, 169 k-points, spin-polarised): 3.0 min and 13 min (1,352-point k-mesh for the non-self-consistent bands) on 4 vCPUs (Intel Xeon).", "Together these used 69 vCPU-minutes."]}}